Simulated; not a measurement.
{"formula": "C22H24N2NiO8", "space_group": "P-1", "property": "effective masses", "method": {"name": "r²SCAN+rVV10 without spin–orbit coupling or phonons, as the bare bands' conductivity masses, averaged over each edge's carriers at 300 K", "program": "The DFT code and BoltzTraP2 26.3.1", "known_error": "We have no test on magnets or on bands as narrow as its electrons' and holes', whose masses depend strongly on the functional, and whose real carriers often hop as small polarons."}, "notes": ["A carrier's mass is the harmonic mean over directions.", "The distance to the next band is the least at one k-point, among the states within 0.1 eV of the edge.", "A density-of-states mass is that of one band with both spins which would hold as many carriers.", "The moments are held in their order, which a real crystal may have lost at 300 K. Another order, even of nearly the same energy, can halve or double a heavy mass.", "Values are capped at 50 mₑ. A heavier mass is only rough, and the interpolation's noise can make it far too light.", "Coordinates of k are in the reciprocal axes of the conventional cell.", "The remaining notes are on the crystal's structure and ground state.", "Without a U, the gap in r²SCAN+rVV10 of a compound with moments on an open d shell can be several times too narrow.", "r²SCAN+rVV10 can choose the wrong magnetic order, or give one to a crystal that really has none."], "caution": "Some of these results are doubtful; see the notes after them.", "structure": {"cell": {"a": 7.01, "b": 7.121, "c": 10.235, "alpha": 97.37, "beta": 101.53, "gamma": 97.97}, "sites": [["N", "2i", 0.1769, 0.0419, 0.1943], ["H", "2i", 0.0486, 0.092, 0.731], ["H", "2i", 0.0477, 0.5585, 0.749], ["H", "2i", 0.077, 0.6694, 0.0644], ["H", "2i", 0.1234, 0.384, 0.0519], ["H", "2i", 0.1612, 0.8768, 0.4845], ["H", "2i", 0.2545, 0.381, 0.3919], ["H", "2i", 0.2591, 0.3954, 0.8431], ["H", "2i", 0.3053, 0.8666, 0.9546], ["H", "2i", 0.3358, 0.0803, 0.9285], ["H", "2i", 0.3448, 0.8447, 0.6531], ["H", "2i", 0.4221, 0.1829, 0.1424], ["H", "2i", 0.4777, 0.4104, 0.6123], ["Ni", "1a", 0, 0, 0], ["C", "2i", 0.0275, 0.5309, 0.6401], ["C", "2i", 0.1085, 0.9619, 0.2913], ["C", "2i", 0.1433, 0.4337, 0.4398], ["C", "2i", 0.1743, 0.4623, 0.5813], ["C", "2i", 0.2287, 0.9452, 0.4125], ["C", "2i", 0.3557, 0.4228, 0.6622], ["C", "2i", 0.3701, 0.1128, 0.2196], ["C", "2i", 0.3803, 0.3971, 0.7916], ["C", "2i", 0.4322, 0.0108, 0.4373], ["C", "2i", 0.4356, 0.6449, 0.1274], ["C", "2i", 0.5009, 0.0986, 0.3371], ["O", "2i", 0.0434, 0.2837, 0.9794], ["O", "2i", 0.2352, 0.9634, 0.9126], ["O", "2i", 0.2705, 0.5884, 0.1539], ["O", "2i", 0.4577, 0.7387, 0.0324]], "relaxed_in": "r²SCAN+rVV10", "starting_structure": "a measured one from the Crystallography Open Database"}, "values": {"electron_mass_mₑ": 3.7, "electron_masses_by_direction_mₑ": {"at 18° from [1−11]": 2.0, "at 21° from [011]": 4.8, "at 18° from [11−1]": 8.2}, "electron_density_of_states_mass_mₑ": 2.8, "effective_density_of_conduction_states_at_300_K_per_cm3": 1.2e+20, "conduction_bottom_at": "zone-boundary point k = (−0.5, 0.5, 0.5)", "distance_to_the_next_conduction_band_of_its_spin_eV": 0.13, "distance_to_the_conduction_bottom_of_the_other_spin_eV": 0.02, "hole_mass_mₑ": 36, "hole_masses_by_direction_mₑ": {"at 7° from [101]": 16, "at 20° from [10−1]": "over 50", "at 11° from the normal to the ac plane": "over 50"}, "hole_density_of_states_mass_mₑ": 9.2, "effective_density_of_valence_states_at_300_K_per_cm3": 7e+20, "valence_top_at": "zone-boundary point k = (0, 0.5, −0.5)", "distance_to_the_next_valence_band_of_its_spin_eV": 0.23, "distance_to_the_valence_top_of_the_other_spin_eV": 0.21}, "ground_state": {"method": "r²SCAN+rVV10", "program": "dft", "energy_above_hull_meV_per_atom": 151, "magnetic_order": "ferromagnetic", "kind_of_order_is_decided_in_this_method": false}, "notes_on_the_results": {"notes": ["Holes, whose edge lies at the zone-boundary point k = (0, 0.5, −0.5): 16.1 mₑ at 7° from [101], 58 at 20° from [10−1] and 310 at 11° from the normal to the ac plane, with a harmonic mean of 36.3. Their density-of-states mass, that of one band with both spins which would hold as many carriers as all their valleys do, is 9.19 mₑ. At the edge's own wavevector, the next band of its spin lies 0.39 eV lower. Among the states within 0.1 eV of the edge, that vertical distance falls to about 0.23 eV. The other spin's edge lies about 0.21 eV lower.", "HSE06 puts the valence top at Γ, so the holes' masses may differ from these.", "The remaining notes are on the crystal's structure and ground state.", "Its volume ends 6% smaller than in the measured structure from which it began. The calculation leaves out thermal and zero-point expansion.", "The magnetic order is undecided, since the lowest states are too close to rank with confidence. The spins lie 7.0 Å or more apart and hardly couple, so they would be paramagnetic at all but the lowest temperatures."]}, "run_times": {"this_property": ["r²SCAN+rVV10 single point with band energies, 5 runs (57 atoms, 96 k-points, spin-polarised): from 53 s (bands at 61 k-points) to 1.9 min (bands at 301 k-points) on 16 vCPUs (AMD EPYC), summing to 7.1 min.", "BoltzTraP2, band interpolation and Boltzmann transport (57 atoms, 11 bands, 365 irreducible k-points): 6 s on 4 vCPUs (Intel Xeon).", "Together these used 1.9 vCPU-hours."]}}